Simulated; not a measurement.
{"formula": "ZrPd6In5", "space_group": "Immm", "property": "relaxed structure and formation energy", "method": {"name": "r²SCAN", "program": "dft", "known_error": "On alloys and other crystals with few anions or none in our tests, it missed measured formation enthalpies by 0.05 eV per atom and volumes by 1.5% on average. Its competing phases and elements may have used any of our builds. Put on one zero, their energies agreed within 0.13 meV per atom in nine of ten, but about one magnetic run in fifty ended in another state."}, "notes": ["A learned potential took the relaxation's first steps, and DFT finished it. No distortion of lower symmetry was looked for, except any that an order of spins or orbitals brings, so the crystal may be unstable against one.", "The hull is built from a list of measured and predicted phases of these elements, in the same method. Most of those were relaxed by a learned potential and then loosely by DFT, which in a few left the potential's cell as it was.", "In our tests the cohesive energies of 22 transition metals missed by 0.4 eV per atom on average, and a compound carries its elements' errors in proportion.", "The states at the Fermi level are averaged over about 0.1 eV.", "A label such as Pd1 counts that element's sites, in the structure's order.", "The formation energy is relative to ω-Zr (lower in r²SCAN than its usual form), fcc Pd (ferromagnetic in r²SCAN, unlike the real metal; the moments lower that metal by about 10 meV per Pd atom) and tetragonal In.", "Our list of phases has no other structure of this formula, so none was compared."], "values": {"formation_energy_eV_per_atom": -0.612, "energy_above_hull_meV_per_atom": 35, "cohesive_energy_eV_per_atom": 4.14, "band_gap_eV": 0.0, "states_at_fermi_level_per_eV_per_atom": 0.34, "unenhanced_sommerfeld_coefficient_mJ_per_K2_per_mol_of_atoms": 0.8, "density_g_per_cm3": 10.23, "volume_Å3_per_atom": 17.64, "magnetic_order": "none", "dimensions_of_bonding": 3, "is_polar": false, "nearest_neighbours_Å": {"Pd–In": 2.78, "Zr–Pd": 2.81}, "neighbours": {"Zr": "8 Pd (4 at 2.81 and 4 at 2.82 Å) and 6 In (4 at 3.25 and 2 at 3.30 Å)", "Pd1": "6 In (2 at 2.78, 2 at 2.85 and 2 at 2.88 Å), 2 Zr at 2.82 Å and 5 Pd (1 at 3.21 and 4 at 3.26 Å)", "Pd2": "1 Zr at 2.81 Å, 7 In (3 at 2.83, 1 at 2.84 and 3 at 2.87 Å) and 6 Pd at 3.24 to 3.35 Å", "In1": "8 Pd (4 at 2.84 and 4 at 2.88 Å), 4 In at 3.26 Å and 2 Zr at 3.30 Å", "In2": "8 Pd (2 at 2.83, 2 at 2.85 and 4 at 2.87 Å) and 6 In (2 at 3.26 and 4 at 3.30 Å)", "In3": "8 Pd (2 at 2.78, 4 at 2.83 and 2 at 2.87 Å), 2 Zr at 3.25 Å and 4 In at 3.30 Å"}, "lowest_mixture_of_other_formulas": [{"formula": "Pd2In3", "space_group": "P-3m1", "share_of_atoms": 0.667, "formation_energy_eV_per_atom": -0.556, "structure_is_from": "the Materials Project"}, {"formula": "ZrPd3", "space_group": "P6_3/mmc", "share_of_atoms": 0.267, "formation_energy_eV_per_atom": -0.847, "structure_is_from": "the Materials Project"}, {"formula": "Pd2ZrIn", "space_group": "Fm-3m", "share_of_atoms": 0.067, "formation_energy_eV_per_atom": -0.752, "structure_is_from": "the Materials Project"}], "energy_above_that_mixture_meV_per_atom": 35}, "structure": {"cell": {"a": 4.65, "b": 6.598, "c": 13.8}, "sites": [["Zr", "2a", 0, 0, 0], ["Pd", "4h", 0, 0.257, 0.5], ["Pd", "8l", 0, 0.2459, 0.1661], ["In", "2d", 0.5, 0, 0.5], ["In", "4i", 0, 0, 0.3343], ["In", "4j", 0.5, 0, 0.1648]], "relaxed_in": "r²SCAN", "before_relaxation": {"source": "a calculated one from the Alexandria database", "space_group": "Immm", "cell": {"a": 4.678, "b": 6.685, "c": 13.914}, "sites": [["Zr", "2a", 0, 0, 0], ["Pd", "4h", 0, 0.2558, 0.5], ["Pd", "8l", 0, 0.2467, 0.1658], ["In", "2d", 0.5, 0, 0.5], ["In", "4i", 0, 0, 0.3339], ["In", "4j", 0.5, 0, 0.1644]]}}, "notes_on_the_results": {"notes": ["No lower state came from starting with parallel or opposed spins."]}, "run_times": {"relaxation_and_ground_state": ["The learned potential PET-MAD, first guess at the structure, which DFT may not use (12 atoms): 11 s on 4 vCPUs (AMD EPYC).", "r²SCAN single point, 8 runs (12 atoms): from 12 s (160 k-points, light settings) to 20 s (160 k-points, spin-polarised, light settings) on 4 vCPUs (AMD EPYC), summing to 2.0 min.", "r²SCAN single point, 5 runs: from 9 s (12 atoms, 432 k-points) to 33 s (24 atoms, 120 k-points, spin-polarised, light settings) on 16 vCPUs (AMD EPYC), summing to 1.9 min.", "r²SCAN relaxation (12 atoms, 200 k-points, 5 steps): 11 s on 16 vCPUs (AMD EPYC).", "r²SCAN single point with band energies (12 atoms, 192 k-points, bands at 175 k-points): 18 s on 16 vCPUs (AMD EPYC).", "Together these used 46 vCPU-minutes."]}}